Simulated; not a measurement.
{"formula": "Sc6PdP2Se3", "space_group": "C2/m", "property": "orbital make-up of the electronic states", "method": {"name": "r²SCAN, with Löwdin's projections of the states", "program": "our DFT code", "known_error": "In our tests on 61 crystals, our DFT code and VASP agreed within 0.05 eV on a centre and 1 point on a share nine times in ten, but another choice of orbitals often changes a share by 10 to 60% of itself, and typically moves a centre by 0.1 eV, or by 0.3 for an early metal's d and 0.7 for a metal's p."}, "notes": ["Our DFT code projects the states on free atoms' orbitals, made orthogonal by Löwdin's method, and our own script averages over energy, so counts and shares are approximate.", "A shell's centre is the mean energy of the middle 80% of its filled states, over all its element's atoms, and its marks are the means around their 10% and 90% points. Its count includes its share of the bonds, so a formally empty shell has one too.", "Energies are from the Fermi level, and states are counted down to −12 eV, or −17 for Sc 3d, P 3p and Se 4p. A shell may have gaps between its marks, so its centre is a mean and needn't be a level. Weight in a distant band can pull a mark far out, and the centre too.", "Densities of states are of both spins, and are converged to about 5%, except beside narrow peaks and in dips. Those at the Fermi level are averaged over about 0.1 eV, so beside a steep edge they take in its tail.", "The rest of the states lies in shells that aren't named, such as most elements' outer s, or in no orbital, as between the atoms. Most metals' empty p shells aren't projected on, so their neighbours' counts and shares take in part of that weight.", "The d shell of Sc is wide enough to take in part of the neighbours' states, so its weight in the filled states and at the Fermi level can be too high.", "These states are calculated without spin–orbit coupling, which would split Se 4p."], "values": {"filled_shells": {"Sc 3d": {"electrons_per_atom": 1.9, "centre_eV": -2.96, "lower_mark_eV": -7.5, "upper_mark_eV": -0.2}, "Pd 4d": {"electrons_per_atom": 9.3, "centre_eV": -3.7, "lower_mark_eV": -4.4, "upper_mark_eV": -2.9}, "P 3p": {"electrons_per_atom": 4.1, "centre_eV": -3.46, "lower_mark_eV": -5.2, "upper_mark_eV": -2.4}, "Se 4p": {"electrons_per_atom": 4.8, "centre_eV": -4.69, "lower_mark_eV": -6.0, "upper_mark_eV": -3.1}}, "states_at_the_fermi_level_per_eV_per_atom": 0.51, "mean_states_per_eV_per_atom_in_ranges_from_the_fermi_level": {"−1.5 to 0 eV": 0.22, "−0.3 to 0 eV": 0.46, "0 to 0.3 eV": 0.53, "0 to 1.5 eV": 0.69}, "shares_at_the_fermi_level_percent": {"Sc 3d": 80, "Se 4p": 3, "P 3p": 2, "Pd 4d": 2, "the rest": 13}, "states_at_the_fermi_level_per_eV_per_atom_of_its_element": {"Sc 3d": 0.82, "Pd 4d": 0.099, "P 3p": 0.051, "Se 4p": 0.065}}, "structure": {"cell": {"a": 16.749, "b": 3.788, "c": 7.718, "beta": 103.64}, "sites": [["Sc", "4i", 0.1676, 0, 0.0996], ["Sc", "4i", 0.1728, 0, 0.5715], ["Sc", "4i", 0.4944, 0, 0.7533], ["Pd", "2a", 0, 0, 0], ["P", "4i", 0.3331, 0, 0.6657], ["Se", "2c", 0, 0, 0.5], ["Se", "4i", 0.3338, 0, 0.1675]], "relaxed_in": "r²SCAN", "starting_structure": "a calculated one from the Alexandria database"}, "ground_state": {"method": "r²SCAN", "program": "our DFT code", "energy_above_hull_meV_per_atom": 77, "magnetic_order": "none"}, "notes_on_the_results": {"notes": ["Within 1.5 eV of the Fermi level the density of states, per eV and atom and averaged over about 0.1 eV, is highest (1.28) at the upper end of that range. Unaveraged, it is under 0.002, as in a gap or a very light band, from about −1.78 to −1.03 eV."]}, "run_times": {"this_property": ["Our DFT code, r²SCAN single point with density of states (12 atoms, 500 k-points, 2,916-point k-mesh for the density of states): 2.1 min on 16 vCPUs (Intel Xeon)."]}}